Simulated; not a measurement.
{"material": "amorphous SiO₂/largely crystalline HfO₂ with an oxide layer of 50% Tm and 50% Y", "family": "dipole layers between amorphous silica and largely crystalline hafnia", "design": {"dopant": "Y", "codopant": "Tm", "share": 50}, "added_cations_1e14_per_cm2": {"Tm": 3.63, "Y": 3.63}, "method": "Learned potentials made this structure. NEP89 quenched the two films, and PET-MAD relaxed them, and then, with every mass set to 25 u, melted the middle of the stack at 5000 K, held it at 3200 K for 4.5 ps, cooled it to 1400 K in 9 ps and then to 100 K, and relaxed it. r²SCAN in our DFT code at 500 eV (PAW, Γ point, dipole correction) then relaxed it for up to 12 steps, towards 0.12 eV/Å. Atoms tagged 0 stayed where the potentials put them, and those tagged 2 moved as one body. The undoped stacks' and crystalline oxides' values were calculated beforehand in our DFT code, with the same PAW files. A threshold shift is the vacuum step of a blank, which is the same stack with a layer of HfO₂, less this stack's. The learned potential is poor for open 4f shells, so it melted Lu in place of Tm, and only the DFT relaxation tells the two apart. There Tm is trivalent, with its 4f electrons held in the core, so their levels are left out of the gap.", "check_against_measurements": "This method missed its check: for six elements, differences between mean shifts were 0.32 V off, where 0.25 was allowed and predicting no change gives 0.44. That supports a large change's direction, and not its size. The other quantities are unchecked. No measured shift was compared for Tm. Measured with Y alone, in other stacks: −0.14 V for 0.1 nm of its oxide, and −0.22 V for 0.7 nm (Zheng et al., IEEE Transactions on Electron Devices, 2022).", "limits": "There is no silicon channel, gate metal or fixed charge, and the layer was put at the interface by hand. The potentials have no explicit long-range electrostatics. PET-MAD's energies favour large dipoles more than r²SCAN's do, so it probably exaggerates differences between layers. The slab's free faces can set its gap. The melt's height is fixed by an assumed volume for each oxide, which the added thickness mostly repeats.", "note": "This is one small glass. Its step scatters from glass to glass by 0.6 to 1.2 V, depending on the layer, so only the mean of many is a prediction. A state's shares are as our DFT code divides it among the atoms, and another division would give other shares.", "caution": "Some of these results are doubtful; see the notes after them.", "zero_of_the_shifts": "The blank only adds HfO₂ to HfO₂, which should shift nothing, yet its vacuum step lies 0.26 ± 0.05 V from that of the stack with no layer, for an unknown cause. So the zero of these shifts is unsure by about that much, and those from the blank were mostly more negative than the measured ones.", "threshold_shift_of_all_cells_V": {"mean": -0.305, "standard_error": 0.077, "cells": 127, "mean_from_the_stack_with_no_layer": -0.043}, "r2SCAN": {"vacuum_step_hafnia_less_silica_eV": -1.573, "slab_gap_eV": 4.011, "highest_filled_state_shares": {"O": 0.95, "Si": 0.03, "Hf": 0.01, "Tm": 0.01, "Y": 0.0}, "lowest_empty_state_shares": {"O": 0.39, "Si": 0.0, "Hf": 0.6, "Tm": 0.0, "Y": 0.0}, "threshold_shift_V": 0.222, "largest_force_left_eV_per_angstrom": 0.109, "dopants": {"Tm": {"effective_coordination_number": 5.4, "oxygen_bond_angstrom": 2.214, "share_of_its_oxygens_on_Si": 0.25, "share_of_its_oxygens_on_Hf": 0.65}, "Y": {"effective_coordination_number": 5.28, "oxygen_bond_angstrom": 2.26, "share_of_its_oxygens_on_Si": 0.5, "share_of_its_oxygens_on_Hf": 0.45}}, "Si_O_Si_bridges": 42, "oxygens_on_one_Si": 12, "O_O_bonds": 0}, "structure_from_the_learned_potentials": {"cell_angstrom": [10.5, 10.5, 29.0], "elements": "O O O O Si O O Si O Si O Si O O O O O Si Si O O Si Si Si O Si O O O Si O O O Si Si O O O Si O Si O O Si O Si O O Si O O O O O Si O O O O O O Si O Si Si O O O Si O O Si O O Hf O O O O O Hf O Hf Hf O O O Hf Hf O Hf Hf O O Hf Hf O O O O O O O O O Hf O O Hf Hf O O O O O O O Hf O O O Hf Hf Hf O Hf Hf O O O Hf O O O Hf O O O Hf O Hf O Hf O O O O Tm O O O Y O O O Y Tm Y Tm Y O Tm O O", "tags": "11101010110011101010101001111111010100000111000000000001100111001111000111221212221211212222211111112212122121221211212111211122221221122111212211111111111111111111", "positions_angstrom": [[1.132, 0.06, 12.022], [7.863, 8.149, 9.806], [0.276, 4.669, 10.944], [5.884, 2.443, 5.498], [2.066, 10.073, 16.6], [0.564, 1.267, 5.413], [7.792, 3.578, 12.154], [8.22, 1.629, 8.298], [8.881, 5.842, 9.029], [4.268, 5.061, 10.303], [4.979, 0.571, 7.264], [3.121, 4.092, 7.681], [7.243, 1.111, 12.19], [0.65, 9.17, 9.869], [1.234, 7.828, 12.158], [8.508, 2.124, 5.259], [9.77, 1.88, 12.1], [9.2, 8.319, 5.876], [1.46, 8.069, 9.019], [8.0, 7.351, 5.27], [5.697, 1.068, 9.725], [5.835, 0.018, 8.517], [8.364, 8.012, 11.382], [1.862, 1.843, 8.776], [3.276, 1.653, 5.63], [4.443, 7.711, 9.079], [8.349, 2.047, 9.861], [3.244, 4.923, 9.056], [9.406, 9.176, 11.808], [0.548, 9.139, 11.531], [9.269, 6.6, 11.408], [0.801, 6.647, 9.432], [7.012, 6.582, 7.547], [10.066, 5.831, 10.137], [3.934, 6.487, 6.168], [2.984, 8.134, 9.618], [9.583, 1.3, 7.495], [5.411, 6.386, 5.474], [4.66, 1.943, 6.448], [0.157, 7.94, 5.226], [6.974, 6.236, 5.945], [1.921, 8.92, 17.842], [3.252, 1.889, 9.615], [8.298, 2.185, 11.483], [1.915, 0.639, 7.684], [9.534, 1.0, 5.892], [1.792, 3.168, 7.813], [2.84, 7.321, 5.309], [8.152, 7.243, 8.507], [7.395, 0.229, 8.11], [2.162, 9.77, 5.423], [4.149, 7.168, 7.61], [7.429, 4.682, 5.627], [3.195, 5.057, 6.393], [1.643, 8.293, 5.806], [5.507, 10.071, 13.602], [5.051, 6.488, 10.008], [9.048, 9.944, 5.625], [7.467, 2.858, 7.54], [1.914, 2.536, 12.375], [5.142, 3.659, 10.345], [5.764, 0.964, 12.91], [4.41, 3.12, 7.537], [1.981, 0.748, 6.039], [4.646, 2.094, 10.347], [0.784, 1.743, 9.965], [5.401, 9.023, 8.95], [4.577, 1.598, 11.9], [7.337, 3.072, 5.932], [9.196, 7.953, 7.479], [1.437, 8.235, 7.403], [0.836, 1.622, 11.628], [5.711, 0.986, 17.508], [9.324, 0.971, 17.831], [2.204, 0.62, 23.346], [0.452, 7.019, 23.77], [7.563, 8.5, 16.16], [2.208, 9.867, 21.761], [7.439, 3.866, 20.002], [5.705, 9.874, 21.758], [9.204, 0.622, 23.344], [5.705, 7.348, 21.959], [9.196, 10.174, 19.602], [5.704, 0.624, 23.342], [3.601, 10.459, 16.202], [5.318, 3.461, 18.03], [5.704, 2.098, 21.952], [5.433, 4.751, 16.291], [7.456, 8.461, 22.242], [7.455, 4.579, 23.715], [5.704, 5.874, 23.347], [0.456, 3.207, 22.244], [3.956, 4.578, 23.718], [0.48, 8.65, 20.076], [7.315, 7.713, 18.016], [0.443, 2.29, 18.264], [3.93, 5.908, 16.348], [6.313, 5.927, 17.981], [0.703, 5.944, 19.556], [3.851, 5.916, 19.468], [0.455, 4.577, 23.715], [9.205, 7.342, 21.949], [0.443, 3.446, 20.094], [7.458, 7.021, 23.769], [7.506, 8.579, 19.959], [7.456, 3.211, 22.241], [2.205, 7.34, 21.956], [0.517, 6.168, 16.679], [3.954, 8.459, 22.246], [9.347, 4.82, 19.725], [7.455, 9.829, 23.717], [0.453, 9.826, 23.712], [0.316, 3.348, 16.313], [2.205, 2.09, 21.954], [0.514, 0.734, 19.734], [9.35, 8.827, 18.019], [3.953, 7.02, 23.774], [5.479, 4.766, 19.593], [9.206, 2.093, 21.954], [3.869, 3.218, 15.834], [3.982, 3.459, 20.224], [2.383, 4.681, 19.722], [3.954, 3.21, 22.243], [9.44, 4.742, 16.4], [3.803, 0.758, 19.262], [2.237, 9.973, 19.677], [2.204, 5.87, 23.347], [5.704, 4.626, 21.76], [3.954, 1.77, 23.77], [3.956, 9.828, 23.719], [3.883, 1.89, 17.447], [7.454, 1.771, 23.767], [9.202, 9.87, 21.759], [0.858, 9.804, 15.618], [5.555, 10.108, 19.51], [9.206, 4.62, 21.758], [0.455, 1.768, 23.773], [7.395, 0.683, 19.658], [0.352, 7.44, 18.268], [2.294, 3.442, 18.115], [9.204, 5.873, 23.341], [8.962, 6.25, 18.292], [0.456, 8.456, 22.241], [2.207, 4.619, 21.762], [2.128, 4.829, 14.05], [5.697, 8.896, 17.975], [7.526, 3.713, 16.403], [7.396, 2.278, 18.08], [6.052, 4.781, 14.37], [3.537, 5.093, 11.737], [5.609, 2.144, 14.038], [7.595, 5.614, 12.986], [7.225, 7.661, 12.421], [8.959, 4.878, 14.512], [1.849, 0.989, 17.463], [9.233, 10.032, 16.038], [1.556, 5.744, 12.274], [3.637, 3.347, 13.389], [7.565, 2.83, 14.435], [5.854, 9.988, 15.75], [9.286, 3.563, 18.231], [2.183, 4.775, 16.092], [3.919, 8.885, 20.175], [7.72, 0.889, 15.42]]}, "structure_after_r2SCAN": {"cell_angstrom": [10.5, 10.5, 29.0], "elements": "O O O O Si O O Si O Si O Si O O O O O Si Si O O Si Si Si O Si O O O Si O O O Si Si O O O Si O Si O O Si O Si O O Si O O O O O Si O O O O O O Si O Si Si O O O Si O O Si O O Hf O O O O O Hf O Hf Hf O O O Hf Hf O Hf Hf O O Hf Hf O O O O O O O O O Hf O O Hf Hf O O O O O O O Hf O O O Hf Hf Hf O Hf Hf O O O Hf O O O Hf O O O Hf O Hf O Hf O O O O Tm O O O Y O O O Y Tm Y Tm Y O Tm O O", "tags": "11101010110011101010101001111111010100000111000000000001100111001111000111221212221211212222211111112212122121221211212111211122221221122111212211111111111111111111", "positions_angstrom": [[1.113, 0.278, 12.01], [7.846, 8.242, 9.721], [0.23, 4.802, 10.991], [5.884, 2.443, 5.498], [1.902, 10.66, 16.436], [0.564, 1.267, 5.413], [7.77, 3.84, 12.046], [8.22, 1.629, 8.298], [8.858, 5.863, 9.065], [4.335, 5.075, 10.227], [4.979, 0.571, 7.264], [3.121, 4.092, 7.681], [7.244, 1.408, 12.29], [0.79, 9.368, 9.805], [1.212, 8.084, 12.138], [8.508, 2.124, 5.259], [9.761, 2.124, 12.077], [9.2, 8.319, 5.876], [1.49, 8.151, 9.021], [8.0, 7.351, 5.27], [5.681, 1.038, 9.754], [5.835, 0.018, 8.517], [8.369, 8.248, 11.283], [1.862, 1.843, 8.776], [3.276, 1.653, 5.63], [4.471, 7.71, 9.064], [8.319, 2.094, 9.858], [3.24, 4.95, 9.043], [9.416, 9.422, 11.604], [0.569, 9.372, 11.451], [9.216, 6.805, 11.385], [0.756, 6.794, 9.531], [7.012, 6.582, 7.547], [10.013, 5.944, 10.185], [3.934, 6.487, 6.168], [3.011, 8.079, 9.644], [9.583, 1.3, 7.495], [5.411, 6.386, 5.474], [4.66, 1.943, 6.448], [0.157, 7.94, 5.226], [6.974, 6.236, 5.945], [1.758, 9.501, 17.661], [3.248, 1.88, 9.613], [8.293, 2.406, 11.457], [1.915, 0.639, 7.684], [9.534, 1.0, 5.892], [1.792, 3.168, 7.813], [2.84, 7.321, 5.309], [8.152, 7.243, 8.507], [7.395, 0.229, 8.11], [2.162, 9.77, 5.423], [4.149, 7.168, 7.61], [7.429, 4.682, 5.627], [3.195, 5.057, 6.393], [1.643, 8.293, 5.806], [5.535, 10.258, 13.576], [5.146, 6.485, 9.942], [9.048, 9.944, 5.625], [7.467, 2.858, 7.54], [1.911, 2.738, 12.322], [5.186, 3.675, 10.22], [5.732, 1.168, 12.912], [4.41, 3.12, 7.537], [1.981, 0.748, 6.039], [4.652, 2.127, 10.307], [0.76, 1.863, 9.942], [5.4, 9.028, 8.933], [4.573, 1.764, 11.888], [7.337, 3.072, 5.932], [9.196, 7.953, 7.479], [1.437, 8.235, 7.403], [0.817, 1.834, 11.606], [5.488, 1.491, 17.477], [9.278, 1.495, 17.684], [2.065, 1.261, 23.176], [0.313, 7.659, 23.6], [7.402, 9.054, 16.046], [2.069, 10.507, 21.591], [7.31, 4.51, 19.878], [5.566, 10.515, 21.588], [9.064, 1.262, 23.174], [5.566, 7.988, 21.789], [9.088, 10.739, 19.441], [5.565, 1.264, 23.172], [3.435, 11.036, 16.044], [5.186, 4.001, 17.85], [5.565, 2.738, 21.782], [5.302, 5.23, 16.115], [7.317, 9.101, 22.072], [7.316, 5.219, 23.545], [5.565, 6.514, 23.177], [0.317, 3.847, 22.074], [3.817, 5.218, 23.548], [0.33, 9.248, 19.903], [7.172, 8.27, 17.887], [0.307, 2.882, 18.131], [3.83, 6.416, 16.119], [6.177, 6.482, 17.813], [0.572, 6.532, 19.359], [3.744, 6.499, 19.285], [0.316, 5.217, 23.545], [9.066, 7.983, 21.779], [0.299, 4.054, 19.928], [7.319, 7.661, 23.599], [7.394, 9.134, 19.812], [7.316, 3.851, 22.071], [2.066, 7.98, 21.786], [0.385, 6.741, 16.483], [3.814, 9.099, 22.076], [9.186, 5.382, 19.543], [7.316, 10.469, 23.547], [0.314, 10.466, 23.542], [0.169, 3.936, 16.157], [2.066, 2.73, 21.784], [0.391, 1.344, 19.615], [9.204, 9.38, 17.853], [3.814, 7.66, 23.604], [5.371, 5.316, 19.402], [9.067, 2.733, 21.784], [3.752, 3.714, 15.703], [3.841, 4.055, 20.046], [2.265, 5.307, 19.555], [3.815, 3.85, 22.073], [9.286, 5.316, 16.238], [3.614, 1.371, 19.168], [2.078, 10.565, 19.515], [2.065, 6.51, 23.177], [5.565, 5.266, 21.59], [3.815, 2.41, 23.6], [3.817, 10.468, 23.549], [3.707, 2.47, 17.36], [7.315, 2.412, 23.597], [9.063, 10.51, 21.589], [0.692, 10.424, 15.446], [5.393, 10.718, 19.338], [9.067, 5.26, 21.588], [0.316, 2.408, 23.603], [7.288, 1.226, 19.44], [0.21, 8.006, 18.077], [2.157, 4.036, 17.947], [9.065, 6.513, 23.171], [8.828, 6.812, 18.099], [0.317, 9.096, 22.071], [2.068, 5.259, 21.592], [2.101, 5.14, 13.883], [5.541, 9.437, 17.85], [7.37, 4.311, 16.24], [7.323, 2.659, 17.694], [5.86, 5.018, 14.144], [3.629, 5.189, 11.659], [5.494, 2.295, 14.087], [7.401, 5.939, 12.781], [7.201, 8.006, 12.317], [8.754, 5.39, 14.355], [1.7, 1.564, 17.322], [9.078, 10.544, 15.902], [1.643, 6.015, 12.078], [3.596, 3.588, 13.356], [7.386, 3.296, 14.314], [5.646, 10.508, 15.728], [9.125, 4.105, 18.058], [2.053, 5.31, 15.917], [3.77, 9.494, 20.005], [7.558, 1.548, 15.646]]}, "notes_on_the_results": {"known_limit": "Where our DFT code holds a lanthanide's 4f shell in the core, it uses pslibrary's PAW files with an added f projector. That projector was set by agreement with VASP, so a repeat in VASP isn't wholly independent. "}, "run_times": ["melt and quench of 2 cells with the learned potential PET-MAD, 64 runs (164 atoms): 2,358 to 5,002 s each on 4 vCPUs (AMD EPYC, Intel Xeon).", "r²SCAN relaxation in our DFT code, 128 runs (164 atoms): 153 to 1,364 s each on 16 vCPUs (AMD EPYC, Intel Xeon).", "HSE06 single point in our DFT code, 4 runs (164 atoms): 832 to 1,126 s each on 16 vCPUs (AMD EPYC, Intel Xeon)."]}